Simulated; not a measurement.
{"series": "Ions by the loss of NHtBu from M(NH2)(NHtBu)2, in the gas", "what_changes": "the central atom, M", "about": "These values are gathered from the members' own records, and the series may have further members that aren't given here. A pair of members is compared in the methods that have both. The methods disagree on it if two put it in opposite orders, each by more than any stated margin, and it's otherwise too close to tell if one is within that margin. Signs are counted likewise. A percentage is null where the mean size is within the margin. Agreement between methods doesn't show that they're right.", "quantities": [{"quantity": "the threshold at 0 K of dissociative attachment, with the electron on what is lost, in eV", "methods_and_checks": ["A threshold is the least energy that an electron has to bring for the parts at rest, with no barrier or resonance calculated, and a negative one means that the step gives out energy. Single points in PySCF, in a triple-zeta basis with diffuse functions (quadruple zeta for CCSD(T)), on ωB97X-D3(BJ) structures, with a shared spin–orbit shift and, unless the value is vertical, zero-point energy. A member may never have been made. Each ion has the lowest form that any start reached. Other isomers weren't searched for, and may lie lower. Thresholds of attachment aren't checked against measurements."], "members": [{"member": "e⁻ + B(NH2)(NHtBu)2 → B(NH2)(NHtBu) + NHtBu⁻", "ωB97M-V": 4.3, "PBE0-D3(BJ)": 4.14, "r²SCAN-D4": 3.91, "B2GP-PLYP-D3(BJ)": 4.18}, {"member": "e⁻ + Ga(NH2)(NHtBu)2 → Ga(NH2)(NHtBu) + NHtBu⁻", "ωB97M-V": 2.84, "PBE0-D3(BJ)": 2.79, "r²SCAN-D4": 2.65, "B2GP-PLYP-D3(BJ)": 2.87}, {"member": "e⁻ + In(NH2)(NHtBu)2 → In(NH2)(NHtBu) + NHtBu⁻", "ωB97M-V": 2.13, "PBE0-D3(BJ)": 2.03, "r²SCAN-D4": 1.86, "B2GP-PLYP-D3(BJ)": 2.1}, {"member": "e⁻ + P(NH2)(NHtBu)2 → P(NH2)(NHtBu) + NHtBu⁻", "ωB97M-V": 2.54, "PBE0-D3(BJ)": 2.48, "r²SCAN-D4": 2.3, "B2GP-PLYP-D3(BJ)": 2.46}, {"member": "e⁻ + As(NH2)(NHtBu)2 → As(NH2)(NHtBu) + NHtBu⁻", "ωB97M-V": 2.04, "PBE0-D3(BJ)": 2.04, "r²SCAN-D4": 1.88, "B2GP-PLYP-D3(BJ)": 2.03}], "agreement": {"margin": 0.05, "all methods": {"on_each_member's_sign": {"agree": 5, "disagree": 0}, "on_each_pair's_order": {"agree": 9, "disagree": 0, "too_close_to_tell": 1}}, "PBE0-D3(BJ) against ωB97M-V": {"on_each_member's_sign": {"agree": 5, "disagree": 0}, "on_each_pair's_order": {"agree": 9, "disagree": 0, "too_close_to_tell": 1}, "mean_difference": -0.074, "mean_absolute_difference_as_percent_of_the_mean_size": 2.7, "mean_absolute_difference_in_changes_between_members_as_percent_of_their_mean_size": 7.1}, "r²SCAN-D4 against ωB97M-V": {"on_each_member's_sign": {"agree": 5, "disagree": 0}, "on_each_pair's_order": {"agree": 9, "disagree": 0, "too_close_to_tell": 1}, "mean_difference": -0.25, "mean_absolute_difference_as_percent_of_the_mean_size": 9.0, "mean_absolute_difference_in_changes_between_members_as_percent_of_their_mean_size": 10.3}, "B2GP-PLYP-D3(BJ) against ωB97M-V": {"on_each_member's_sign": {"agree": 5, "disagree": 0}, "on_each_pair's_order": {"agree": 10, "disagree": 0}, "mean_difference": -0.042, "mean_absolute_difference_as_percent_of_the_mean_size": 1.9, "mean_absolute_difference_in_changes_between_members_as_percent_of_their_mean_size": 7.1}}}, {"quantity": "the threshold at 0 K of dissociative ionisation, in eV", "methods_and_checks": ["A threshold is the least energy that an electron has to bring for the parts at rest, with no barrier or resonance calculated, and a negative one means that the step gives out energy. Single points in PySCF, in a triple-zeta basis with diffuse functions (quadruple zeta for CCSD(T)), on ωB97X-D3(BJ) structures, with a shared spin–orbit shift and, unless the value is vertical, zero-point energy. A member may never have been made. Each ion has the lowest form that any start reached. Other isomers weren't searched for, and may lie lower. The check that follows covers only the members that are marked as within it. On 16 measured thresholds of dissociative ionisation (of halomethanes, three hydrides and three carbonyls), ωB97M-V is off by a mean of 0.25 eV (2.1%), which passes the limit of 3% that was set beforehand, as do its trends."], "members": [{"member": "e⁻ + B(NH2)(NHtBu)2 → B(NH2)(NHtBu)⁺ + NHtBu + 2 e⁻", "ωB97M-V": 10.15, "PBE0-D3(BJ)": 10.08, "r²SCAN-D4": 9.95, "B2GP-PLYP-D3(BJ)": 10.12}, {"member": "e⁻ + Ga(NH2)(NHtBu)2 → Ga(NH2)(NHtBu)⁺ + NHtBu + 2 e⁻", "ωB97M-V": 9.68, "PBE0-D3(BJ)": 9.53, "r²SCAN-D4": 9.5, "B2GP-PLYP-D3(BJ)": 9.71}, {"member": "e⁻ + In(NH2)(NHtBu)2 → In(NH2)(NHtBu)⁺ + NHtBu + 2 e⁻", "ωB97M-V": 9.09, "PBE0-D3(BJ)": 8.87, "r²SCAN-D4": 8.81, "B2GP-PLYP-D3(BJ)": 9.07}, {"member": "e⁻ + P(NH2)(NHtBu)2 → P(NH2)(NHtBu)⁺ + NHtBu + 2 e⁻", "ωB97M-V": 8.73, "PBE0-D3(BJ)": 8.69, "r²SCAN-D4": 8.53, "B2GP-PLYP-D3(BJ)": 8.68}, {"member": "e⁻ + As(NH2)(NHtBu)2 → As(NH2)(NHtBu)⁺ + NHtBu + 2 e⁻", "ωB97M-V": 8.66, "PBE0-D3(BJ)": 8.56, "r²SCAN-D4": 8.41, "B2GP-PLYP-D3(BJ)": 8.59}], "agreement": {"margin": 0.05, "all methods": {"on_each_member's_sign": {"agree": 5, "disagree": 0}, "on_each_pair's_order": {"agree": 10, "disagree": 0}}, "PBE0-D3(BJ) against ωB97M-V": {"on_each_member's_sign": {"agree": 5, "disagree": 0}, "on_each_pair's_order": {"agree": 10, "disagree": 0}, "mean_difference": -0.116, "mean_absolute_difference_as_percent_of_the_mean_size": 1.3, "mean_absolute_difference_in_changes_between_members_as_percent_of_their_mean_size": 11.2}, "r²SCAN-D4 against ωB97M-V": {"on_each_member's_sign": {"agree": 5, "disagree": 0}, "on_each_pair's_order": {"agree": 10, "disagree": 0}, "mean_difference": -0.222, "mean_absolute_difference_as_percent_of_the_mean_size": 2.4, "mean_absolute_difference_in_changes_between_members_as_percent_of_their_mean_size": 6.4}, "B2GP-PLYP-D3(BJ) against ωB97M-V": {"on_each_member's_sign": {"agree": 5, "disagree": 0}, "on_each_pair's_order": {"agree": 10, "disagree": 0}, "mean_difference": -0.028, "mean_absolute_difference_as_percent_of_the_mean_size": 0.4, "mean_absolute_difference_in_changes_between_members_as_percent_of_their_mean_size": 5.9}}}, {"quantity": "the threshold at 0 K of dissociative attachment, with the electron on what remains, in eV", "methods_and_checks": ["A threshold is the least energy that an electron has to bring for the parts at rest, with no barrier or resonance calculated, and a negative one means that the step gives out energy. Single points in PySCF, in a triple-zeta basis with diffuse functions (quadruple zeta for CCSD(T)), on ωB97X-D3(BJ) structures, with a shared spin–orbit shift and, unless the value is vertical, zero-point energy. A member may never have been made. Each ion has the lowest form that any start reached. Other isomers weren't searched for, and may lie lower. Thresholds of attachment aren't checked against measurements."], "members": [{"member": "e⁻ + B(NH2)(NHtBu)2 → B(NH2)(NHtBu)⁻ + NHtBu", "ωB97M-V": 4.89, "PBE0-D3(BJ)": 4.78, "r²SCAN-D4": 4.58, "B2GP-PLYP-D3(BJ)": 4.87}, {"member": "e⁻ + Ga(NH2)(NHtBu)2 → Ga(NH2)(NHtBu)⁻ + NHtBu", "ωB97M-V": 1.99, "PBE0-D3(BJ)": 1.95, "r²SCAN-D4": 1.8, "B2GP-PLYP-D3(BJ)": 2.11}, {"member": "e⁻ + In(NH2)(NHtBu)2 → In(NH2)(NHtBu)⁻ + NHtBu", "ωB97M-V": 0.96, "PBE0-D3(BJ)": 0.86, "r²SCAN-D4": 0.69, "B2GP-PLYP-D3(BJ)": 0.94}, {"member": "e⁻ + P(NH2)(NHtBu)2 → P(NH2)(NHtBu)⁻ + NHtBu", "ωB97M-V": 2.79, "PBE0-D3(BJ)": 2.71, "r²SCAN-D4": 2.56, "B2GP-PLYP-D3(BJ)": 2.79}, {"member": "e⁻ + As(NH2)(NHtBu)2 → As(NH2)(NHtBu)⁻ + NHtBu", "ωB97M-V": 2.02, "PBE0-D3(BJ)": 1.99, "r²SCAN-D4": 1.85, "B2GP-PLYP-D3(BJ)": 2.07}], "agreement": {"margin": 0.05, "all methods": {"on_each_member's_sign": {"agree": 5, "disagree": 0}, "on_each_pair's_order": {"agree": 9, "disagree": 0, "too_close_to_tell": 1}}, "PBE0-D3(BJ) against ωB97M-V": {"on_each_member's_sign": {"agree": 5, "disagree": 0}, "on_each_pair's_order": {"agree": 9, "disagree": 0, "too_close_to_tell": 1}, "mean_difference": -0.072, "mean_absolute_difference_as_percent_of_the_mean_size": 2.8, "mean_absolute_difference_in_changes_between_members_as_percent_of_their_mean_size": 2.5}, "r²SCAN-D4 against ωB97M-V": {"on_each_member's_sign": {"agree": 5, "disagree": 0}, "on_each_pair's_order": {"agree": 9, "disagree": 0, "too_close_to_tell": 1}, "mean_difference": -0.234, "mean_absolute_difference_as_percent_of_the_mean_size": 9.2, "mean_absolute_difference_in_changes_between_members_as_percent_of_their_mean_size": 4.2}, "B2GP-PLYP-D3(BJ) against ωB97M-V": {"on_each_member's_sign": {"agree": 5, "disagree": 0}, "on_each_pair's_order": {"agree": 9, "disagree": 0, "too_close_to_tell": 1}, "mean_difference": 0.026, "mean_absolute_difference_as_percent_of_the_mean_size": 1.7, "mean_absolute_difference_in_changes_between_members_as_percent_of_their_mean_size": 4.0}}}]}